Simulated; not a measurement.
{"formula": "CuFeCr4S8", "space_group": "F-43m", "property": "electronic permittivity and Born charges", "method": {"name": "HSE06 perturbation theory, with the ions held, on the structure from r²SCAN, in its magnetic order", "program": "dft", "known_error": "In our tests of HSE06 on 15 magnetic insulators, beside four in which it gave no value or didn't finish, the electronic permittivity was typically 6% from the measured one, and no crystal's mean error was much over 10%, except in two compounds of Eu, whose values were 20 and 51% too high."}, "notes": ["The indices and the reflectance, at normal incidence, hold well below the gap and above the vibrations, and the polarisability is by Clausius and Mossotti's relation.", "Tensors have x along a and y in the plane of a and b, and a Born tensor is that of the atom at its site's listed position, with a row for each direction of the field. An element's sites are numbered in the structure's order.", "The structure's stability wasn't tested in HSE06.", "The remaining notes are on the crystal's structure and ground state.", "r²SCAN's large moments can open a gap in a chalcogenide or pnictide of Fe, Co or Ni that is really a metal, as FeSe is, though a real gap may also be over twice as wide.", "r²SCAN can choose the wrong magnetic order, or give one to a crystal that really has none."], "caution": "Some of these results are doubtful; see the notes after them.", "structure": {"cell": {"a": 9.907}, "sites": [["Cu", "4a", 0, 0, 0], ["Fe", "4c", 0.25, 0.25, 0.25], ["Cr", "16e", 0.6272, 0.6272, 0.6272], ["S", "16e", 0.3826, 0.3826, 0.3826], ["S", "16e", 0.8669, 0.8669, 0.8669]], "relaxed_in": "r²SCAN", "starting_structure": "a measured one from the Crystallography Open Database"}, "values": {"electronic_permittivity": 10.4, "refractive_index": 3.23, "principal_refractive_indices": [3.232, 3.232, 3.232], "birefringence": 0.0, "reflectance_below_the_gap": 0.278, "electronic_polarisability_Å3_per_formula_unit": 44.0, "electronic_permittivity_tensor": [[10.4, 0, 0], [0, 10.4, 0], [0, 0, 10.4]], "born_charges_e": [{"site": "Cu", "mean": 0.46}, {"site": "Fe", "mean": 3.32}, {"site": "Cr", "mean": 2.38, "tensor": [[2.38, 0.38, 0.38], [0.38, 2.38, 0.38], [0.38, 0.38, 2.38]]}, {"site": "S1", "mean": -2.16, "tensor": [[-2.16, -0.72, -0.72], [-0.72, -2.16, -0.72], [-0.72, -0.72, -2.16]]}, {"site": "S2", "mean": -1.17, "tensor": [[-1.17, 0.18, 0.18], [0.18, -1.17, 0.18], [0.18, 0.18, -1.17]]}]}, "measured": ["Measured on Fe0.5Cu0.5Cr2S4 (alloy, Fd-3m): electronic permittivity 15.5 (infrared reflectivity fit with Drude)."], "ground_state": {"method": "r²SCAN", "program": "dft", "energy_above_hull_meV_per_atom": 0, "magnetic_order": "ferrimagnetic"}, "notes_on_the_results": {"notes": ["Where the gap without exact exchange is narrow or closed, as it is here, HSE06's electronic permittivity can be far off."]}, "run_times": {"this_property": ["HSE06 single point (14 atoms, 3×3×3 k-mesh, spin-polarised): 26 s on 16 vCPUs (AMD EPYC).", "HSE06 DFPT permittivity and Born charges with their ground state (14 atoms, 3×3×3 k-mesh, 6×6×6 k-mesh for the field's response in a reduced basis, 2×2×2 k-mesh for the exact exchange in that response, spin-polarised): 9.1 min on 32 vCPUs (AMD EPYC).", "Together these used 5.0 vCPU-hours."]}}